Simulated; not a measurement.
{"formula": "Cs3(B12H12)Br", "space_group": "R-3m", "property": "dielectric response", "method": {"name": "r²SCAN perturbation theory, at 0 K", "program": "dft", "known_error": "In our tests against measurements, in r²SCAN, electronic permittivities of main-group and closed-shell compounds were typically 4% too high (65 crystals), and static ones under 20 were 4% off (85, mostly measured at room temperature)."}, "notes": ["Harmonic stretches of bonds to H lie several per cent above the real ones.", "The indices and the reflectance, at normal incidence, hold well below the gap and above the vibrations, and the polarisability is by Clausius and Mossotti's relation. A single permittivity is a mean over directions, and the single index and the reflectance follow from the mean electronic permittivity. The principal indices are listed lowest first, and the birefringence is their spread.", "Tensors have x along a and y in the plane of a and b, and a Born tensor is that of the atom at its site's listed position, with a row for each direction of the field. An element's sites are numbered in the structure's order.", "The listed frequencies are harmonic, at Γ and transverse, with each degenerate set given once. Stability away from Γ wasn't calculated.", "The remaining notes are on the crystal's structure and ground state.", "The gap in r²SCAN is typically 20 to 30% too narrow, by our tests."], "structure": {"cell": {"a": 10.498, "c": 11.839}, "sites": [["Cs", "9d", 0.5, 0, 0.5], ["B", "18h", 0.0564, 0.9436, 0.3866], ["B", "18h", 0.0912, 0.9088, 0.5269], ["H", "18h", 0.0966, 0.9034, 0.3067], ["H", "18h", 0.1559, 0.8441, 0.5469], ["Br", "3a", 0, 0, 0]], "relaxed_in": "r²SCAN", "starting_structure": "a calculated one from the Materials Project"}, "values": {"static_permittivity": 5.4, "electronic_permittivity": 2.86, "ionic_permittivity": 2.53, "refractive_index": 1.69, "principal_refractive_indices": [1.691, 1.693, 1.693], "birefringence": 0.003, "reflectance_below_the_gap": 0.066, "electronic_polarisability_Å3_per_formula_unit": 34.5, "static_permittivity_tensor": [[5.31, 0, 0], [0, 5.31, 0], [0, 0, 5.58]], "electronic_permittivity_tensor": [[2.87, 0, 0], [0, 2.87, 0], [0, 0, 2.86]], "born_charges_e": [{"site": "Cs", "mean": 1.36, "tensor": [[1.33, 0, 0], [0, 1.41, 0.15], [0, 0.15, 1.35]]}, {"site": "B1", "mean": 0.05, "tensor": [[0.03, -0.1, -0.18], [-0.1, -0.09, 0.11], [-0.21, 0.12, 0.21]]}, {"site": "B2", "mean": 0.06, "tensor": [[0.27, -0.22, 0.09], [-0.22, 0.02, -0.05], [0.06, -0.04, -0.1]]}, {"site": "H1", "mean": -0.28, "tensor": [[-0.22, 0.04, 0.19], [0.04, -0.17, -0.11], [0.2, -0.11, -0.44]]}, {"site": "H2", "mean": -0.3, "tensor": [[-0.5, 0.21, -0.08], [0.21, -0.26, 0.05], [-0.07, 0.04, -0.14]]}, {"site": "Br", "mean": -1.31, "tensor": [[-1.34, 0, 0], [0, -1.34, 0], [0, 0, -1.23]]}], "infrared_active_frequencies_cm-1": [43, 45, 48, 75, 83, 83, 85, 545, 552, 719, 733, 758, 771, 772, 779, 874, 893, 950, 974, 1073, 1093, 2531, 2539, 2567, 2575], "permittivity_that_each_adds": [0.0, 0.0, 0.23, 0.88, 0.78, 0.01, 0.59, 0.0, 0.0, 0.0, 0.0, 0.0, 0.0, 0.0, 0.0, 0.0, 0.0, 0.0, 0.0, 0.0, 0.01, 0.0, 0.01, 0.01, 0.01], "other_optical_frequencies_cm-1": [43, 122, 126, 556, 589, 593, 597, 687, 687, 700, 762, 777, 778, 782, 799, 899, 947, 951, 961, 961, 972, 978, 989, 995, 996, 2535, 2545, 2576, 2597], "highest_polar_longitudinal_frequency_cm-1": 2588}, "ground_state": {"method": "r²SCAN", "program": "dft", "energy_above_hull_meV_per_atom": 0, "magnetic_order": "none"}, "notes_on_the_results": {"notes": ["Of the 2.53 that the ions add to the mean permittivity, 0.88 comes from the vibration at 75 cm⁻¹ (kinetic energy 37% B, 36% Cs and 24% Br), 0.78 from that at 83 cm⁻¹ (65% B and 25% Cs) and 0.59 from that at 85 cm⁻¹ (60% Br and 39% Cs). The lowest vibration that adds 0.1 or more is at 48 cm⁻¹ (85% Cs and 15% Br), and adds 0.23. The polar vibrations' mean frequency, weighted by what each adds and taken over inverse squares, is 75 cm⁻¹.", "The lowest optical vibration's kinetic energy is 100% Cs, and the highest one's 91% H.", "The structure's symmetry forbids piezoelectricity."]}, "run_times": {"this_property": ["r²SCAN DFPT Γ-point phonons, permittivity and Born charges with their ground state (28 atoms, 32 k-points, further k-points of its own for the field's response): 45 s on 16 vCPUs (AMD EPYC)."]}}